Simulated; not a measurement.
{"formula": "C4H4N6S2", "space_group": "C2/c", "property": "effective masses", "method": {"name": "r²SCAN+rVV10 without spin–orbit coupling or phonons, as the bare bands' conductivity masses, averaged over each edge's carriers at 300 K", "program": "The DFT code and BoltzTraP2 26.3.1"}, "notes": ["A carrier's mass is the harmonic mean over directions.", "The distance to the next band is the least at one k-point, among the states within 0.1 eV of the edge.", "Values are capped at 50 mₑ. A heavier mass is only rough, and the interpolation's noise can make it far too light.", "Coordinates of k are in the reciprocal axes of the conventional cell.", "The remaining notes are on the crystal's structure and ground state.", "In a crystal of molecules, the gap in r²SCAN+rVV10 was typically 35 to 45% narrower than by G₀W₀ in our tests."], "structure": {"cell": {"a": 13.663, "b": 6.268, "c": 9.901, "beta": 122.06}, "sites": [["C", "8f", 0.1123, 0.2254, 0.46], ["C", "8f", 0.1428, 0.0802, 0.0636], ["H", "8f", 0.1345, 0.0369, 0.7626], ["H", "8f", 0.1566, 0.2488, 0.089], ["N", "8f", 0.1131, 0.2579, 0.5929], ["N", "8f", 0.1311, 0.0183, 0.4373], ["N", "8f", 0.1324, 0.061, 0.6566], ["S", "8f", 0.0894, 0.4285, 0.3248]], "relaxed_in": "r²SCAN+rVV10", "starting_structure": "a measured one from the Crystallography Open Database"}, "values": {"electron_mass_mₑ": 10, "electron_masses_by_direction_mₑ": {"at 17° from the normal to the bc plane": 4.3, "along b": 21, "at 17° from c": "over 50"}, "electron_density_of_states_mass_mₑ": 14, "effective_density_of_conduction_states_at_300_K_per_cm3": 1.3e+21, "conduction_bottom_at": "near k = (0, 0.47, 0)", "distance_to_the_next_conduction_band_eV": 0.0, "hole_mass_mₑ": 14, "hole_masses_by_direction_mₑ": {"along c": 7.4, "along b": 14, "normal to the bc plane": "over 50"}, "hole_density_of_states_mass_mₑ": 15, "effective_density_of_valence_states_at_300_K_per_cm3": 1.5e+21, "valence_top_at": "Γ", "distance_to_the_next_valence_band_eV": 0.0}, "ground_state": {"method": "r²SCAN+rVV10", "program": "dft", "energy_above_hull_meV_per_atom": 221, "magnetic_order": "none"}, "notes_on_the_results": {"notes": ["Electrons, whose edge lies at a point near k = (0, 0.47, 0): 4.35 mₑ at 17° from the normal to the bc plane, 20.7 along b and 55 at 17° from c, with a harmonic mean of 10.1. Their density-of-states mass, with all bands and valleys, is 13.7 mₑ. At the edge's own wavevector, the next band lies 0.19 eV higher. Among the states within 0.1 eV of the edge, that vertical distance falls to zero.", "Holes, whose edge lies at Γ: 7.42 mₑ along c, 14.2 along b and 220 normal to the bc plane, with a harmonic mean of 14.3. Their density-of-states mass, with all bands and valleys, is 15.2 mₑ. At the edge's own wavevector, the next band lies 0.22 eV lower. Among the states within 0.1 eV of the edge, that vertical distance falls to zero."], "on_the_method": {"known_error": "We have no test on crystals of molecules or on bands as narrow as its electrons' and holes', whose masses depend strongly on the functional, and whose real carriers often hop as small polarons."}}, "run_times": {"this_property": ["r²SCAN+rVV10 single point with band energies, 6 runs (32 atoms, 30 k-points): from 6 s (bands at 1 k-point) to 39 s (bands at 320 k-points) on 16 vCPUs (AMD EPYC), summing to 1.9 min.", "BoltzTraP2, band interpolation and Boltzmann transport (32 atoms, 8 bands, 369 irreducible k-points): 9 s on 4 vCPUs (AMD EPYC).", "Together these used 32 vCPU-minutes."]}}